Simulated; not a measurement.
{"material": "amorphous SiO₂/largely crystalline HfO₂ with an oxide layer of 75% Mo and 25% Dy", "family": "dipole layers between amorphous silica and largely crystalline hafnia", "design": {"dopant": "Mo", "codopant": "Dy", "share": 25}, "added_cations_1e14_per_cm2": {"Dy": 1.81, "Mo": 5.44}, "method": "Learned potentials made this structure. NEP89 quenched the two films, and PET-MAD relaxed them, and then, with every mass set to 25 u, melted the middle of the stack at 5000 K, held it at 3200 K for 4.5 ps, cooled it to 1400 K in 9 ps and then to 100 K, and relaxed it. r²SCAN in our DFT code at 500 eV (PAW, Γ point, dipole correction) then relaxed it for up to 12 steps, towards 0.12 eV/Å. Atoms tagged 0 stayed where the potentials put them, and those tagged 2 moved as one body. The undoped stacks' and crystalline oxides' values were calculated beforehand in our DFT code, with the same PAW files. A threshold shift is the vacuum step of a blank, which is the same stack with a layer of HfO₂, less this stack's. The learned potential is poor for open 4f shells, so it melted Y in place of Dy, and only the DFT relaxation tells the two apart. There Dy is trivalent, with its 4f electrons held in the core, so their levels are left out of the gap.", "check_against_measurements": "This method missed its check: for six elements, differences between mean shifts were 0.32 V off, where 0.25 was allowed and predicting no change gives 0.44. That supports a large change's direction, and not its size. The other quantities are unchecked. Measured with Dy alone, in other stacks: about −0.25 V from a 1 nm cap, of which an unknown share reached the interface (Van Elshocht et al., Journal of Vacuum Science and Technology B 27, 209, 2009). No measured shift was compared for Mo.", "limits": "There is no silicon channel, gate metal or fixed charge, and the layer was put at the interface by hand. The potentials have no explicit long-range electrostatics. PET-MAD's energies favour large dipoles more than r²SCAN's do, so it probably exaggerates differences between layers. The slab's free faces can set its gap. The melt's height is fixed by an assumed volume for each oxide, which the added thickness mostly repeats.", "note": "This is one small glass. Its step scatters from glass to glass by 0.6 to 1.2 V, depending on the layer, so only the mean of many is a prediction. A state's shares are as our DFT code divides it among the atoms, and another division would give other shares.", "caution": "Some of these results are doubtful; see the notes after them.", "zero_of_the_shifts": "The blank only adds HfO₂ to HfO₂, which should shift nothing, yet its vacuum step lies 0.26 ± 0.05 V from that of the stack with no layer, for an unknown cause. So the zero of these shifts is unsure by about that much, and those from the blank were mostly more negative than the measured ones. This layer's mean shift is negative from the blank and positive from the stack with no layer, so the calculation doesn't show which way it moves a threshold.", "threshold_shift_of_all_cells_V": {"mean": -0.153, "standard_error": 0.077, "cells": 123, "mean_from_the_stack_with_no_layer": 0.105}, "r2SCAN": {"vacuum_step_hafnia_less_silica_eV": -0.721, "slab_gap_eV": 1.626, "highest_filled_state_shares": {"Si": 0.0, "O": 0.93, "Hf": 0.07, "Dy": 0.0, "Mo": 0.0}, "lowest_empty_state_shares": {"Si": 0.01, "O": 0.42, "Hf": 0.02, "Dy": 0.0, "Mo": 0.55}, "threshold_shift_V": -1.584, "largest_force_left_eV_per_angstrom": 0.693, "dopants": {"Dy": {"effective_coordination_number": 5.25, "oxygen_bond_angstrom": 2.266, "share_of_its_oxygens_on_Si": 0.92, "share_of_its_oxygens_on_Hf": 0.08}, "Mo": {"effective_coordination_number": 4.09, "oxygen_bond_angstrom": 1.784, "share_of_its_oxygens_on_Si": 0.28, "share_of_its_oxygens_on_Hf": 0.48}}, "Si_O_Si_bridges": 43, "oxygens_on_one_Si": 12, "O_O_bonds": 0}, "structure_from_the_learned_potentials": {"cell_angstrom": [10.5, 10.5, 31.0], "elements": "Si O Si Si Si O O Si O O Si O O O O O Si O Si O O O O Si O Si Si O O O O Si O O O Si Si Si O O O Si Si Si Si O Si O O O O O O Si O O Si O O O O O O O O O Si O O Si O O Hf Hf O O O O Hf O Hf O O O O O O O Hf O O O O Hf Hf O O O Hf Hf O O Hf Hf O O O Hf O O O O O O O Hf Hf O Hf O O O O O O O O Hf O Hf O Hf Hf O O Hf O Hf O Hf O Hf Hf O O O O O O Dy O O O O Mo O O O O Mo Mo O O Mo O O O Mo O Mo O Dy O", "tags": "00010100000110000111010101100011010000111011011010101100001101001110101121222121112211121121222212212221221122112221221111221112121121122122111111111111111111111111111111111", "positions_angstrom": [[4.517, 4.554, 6.49], [3.075, 4.313, 7.183], [4.161, 9.939, 6.507], [2.266, 7.28, 16.252], [8.043, 7.101, 6.573], [3.015, 2.337, 10.569], [4.951, 3.144, 5.834], [3.866, 0.668, 8.988], [1.1, 3.578, 8.85], [8.564, 9.489, 8.939], [5.426, 1.963, 6.851], [9.439, 0.895, 10.764], [5.882, 5.109, 20.636], [9.339, 2.092, 8.578], [1.422, 2.11, 6.743], [8.844, 5.83, 5.976], [1.598, 0.598, 7.324], [2.838, 8.03, 14.953], [3.863, 0.028, 12.118], [7.66, 9.422, 11.46], [9.036, 8.365, 6.635], [0.646, 4.877, 12.817], [6.899, 2.22, 7.416], [7.591, 4.589, 13.454], [2.257, 0.732, 8.802], [5.796, 5.598, 11.472], [8.849, 9.926, 10.519], [7.51, 6.721, 8.07], [4.508, 1.939, 8.204], [8.569, 0.456, 6.682], [0.804, 6.829, 11.1], [0.062, 8.003, 11.959], [5.689, 4.797, 7.597], [1.189, 8.641, 12.977], [2.621, 10.382, 6.288], [6.006, 6.187, 8.369], [9.541, 4.578, 6.692], [8.461, 1.982, 7.197], [4.927, 4.209, 11.494], [5.816, 6.082, 9.934], [10.342, 9.176, 10.849], [9.264, 9.726, 7.471], [3.424, 3.595, 11.433], [1.677, 5.761, 11.917], [1.624, 3.633, 7.297], [2.436, 0.711, 12.581], [2.123, 2.103, 13.636], [5.227, 0.574, 6.036], [5.546, 6.837, 12.431], [0.638, 4.596, 6.433], [3.093, 3.252, 13.033], [5.017, 7.252, 7.648], [7.412, 9.066, 15.108], [2.657, 8.068, 13.355], [9.304, 4.631, 8.325], [4.519, 5.859, 5.499], [5.155, 7.275, 6.022], [0.322, 10.137, 7.516], [6.441, 3.469, 13.895], [5.043, 0.78, 12.942], [6.736, 7.377, 5.638], [7.314, 5.118, 11.953], [4.384, 8.617, 5.601], [4.37, 9.854, 8.147], [9.294, 7.489, 12.74], [9.96, 3.546, 10.815], [10.244, 3.607, 12.419], [8.979, 3.137, 6.175], [2.711, 6.525, 12.894], [10.008, 3.449, 9.21], [2.497, 4.835, 10.925], [8.937, 3.67, 13.342], [3.66, 2.967, 23.981], [2.034, 6.582, 21.335], [8.903, 1.556, 23.495], [3.662, 1.595, 25.455], [1.913, 4.085, 23.678], [0.166, 9.731, 18.357], [0.161, 2.971, 23.976], [0.312, 5.446, 21.638], [5.16, 1.085, 21.233], [3.674, 5.41, 21.909], [5.409, 1.557, 23.495], [3.658, 6.855, 25.426], [8.821, 5.129, 20.235], [7.118, 0.107, 21.668], [3.491, 2.593, 17.305], [1.915, 9.342, 23.667], [5.183, 6.883, 21.389], [9.042, 7.089, 17.366], [7.161, 4.416, 25.499], [8.985, 8.061, 19.725], [3.657, 4.413, 25.501], [0.164, 8.225, 23.947], [5.409, 5.563, 25.064], [8.909, 4.082, 23.684], [8.805, 0.836, 16.713], [3.666, 9.651, 25.485], [8.914, 0.301, 25.073], [7.126, 9.319, 20.038], [5.408, 4.083, 23.689], [0.163, 4.416, 25.494], [7.163, 8.222, 23.951], [3.969, 4.12, 20.386], [0.16, 6.855, 25.419], [5.406, 6.81, 23.473], [5.517, 10.318, 19.729], [9.204, 6.787, 21.404], [5.418, 9.34, 23.67], [1.913, 6.815, 23.468], [3.578, 7.996, 21.89], [1.059, 1.806, 19.578], [7.158, 1.597, 25.456], [0.165, 9.653, 25.485], [0.163, 1.596, 25.446], [8.806, 1.247, 21.452], [3.665, 8.223, 23.948], [7.158, 6.856, 25.427], [7.219, 3.794, 19.888], [3.579, 2.682, 21.736], [3.48, 7.489, 17.302], [0.144, 2.757, 21.857], [8.905, 6.812, 23.469], [7.167, 9.652, 25.49], [0.295, 7.898, 21.844], [4.59, 4.911, 18.24], [7.141, 9.484, 17.73], [1.912, 5.563, 25.057], [0.926, 7.066, 19.343], [7.158, 2.969, 23.982], [0.013, 0.169, 21.6], [9.971, 1.162, 18.518], [8.91, 5.563, 25.06], [6.1, 6.73, 16.96], [5.948, 7.55, 19.449], [5.416, 0.301, 25.074], [1.916, 1.559, 23.493], [0.152, 3.95, 20.283], [8.913, 9.34, 23.668], [1.916, 0.301, 25.071], [7.16, 7.815, 21.707], [1.705, 1.126, 21.428], [7.802, 5.736, 16.632], [7.398, 2.822, 21.753], [0.407, 3.417, 17.669], [0.877, 7.858, 16.736], [7.551, 5.736, 14.576], [7.69, 0.923, 14.101], [3.787, 9.012, 12.671], [7.277, 7.997, 13.022], [4.098, 0.062, 10.518], [7.467, 4.316, 17.881], [7.199, 2.044, 11.567], [2.927, 1.272, 14.866], [7.327, 10.375, 16.275], [0.648, 2.253, 12.726], [9.779, 4.91, 15.787], [9.04, 2.603, 19.669], [3.398, 0.182, 21.293], [3.817, 1.148, 16.483], [6.587, 1.797, 13.098], [1.269, 3.017, 14.955], [2.035, 5.619, 16.144], [0.809, 4.23, 16.171], [5.703, 0.821, 16.188], [2.038, 4.562, 19.953], [8.6, 0.207, 19.581], [4.78, 6.636, 18.269], [5.44, 2.642, 19.874], [10.304, 7.984, 18.375], [3.077, 10.417, 17.357], [1.03, 0.973, 10.832], [3.661, 6.681, 19.794]]}, "structure_after_r2SCAN": {"cell_angstrom": [10.5, 10.5, 31.0], "elements": "Si O Si Si Si O O Si O O Si O O O O O Si O Si O O O O Si O Si Si O O O O Si O O O Si Si Si O O O Si Si Si Si O Si O O O O O O Si O O Si O O O O O O O O O Si O O Si O O Hf Hf O O O O Hf O Hf O O O O O O O Hf O O O O Hf Hf O O O Hf Hf O O Hf Hf O O O Hf O O O O O O O Hf Hf O Hf O O O O O O O O Hf O Hf O Hf Hf O O Hf O Hf O Hf O Hf Hf O O O O O O Dy O O O O Mo O O O O Mo Mo O O Mo O O O Mo O Mo O Dy O", "tags": "00010100000110000111010101100011010000111011011010101100001101001110101121222121112211121121222212212221221122112221221111221112121121122122111111111111111111111111111111111", "positions_angstrom": [[4.517, 4.554, 6.49], [3.075, 4.313, 7.183], [4.161, 9.939, 6.507], [2.625, 6.923, 15.986], [8.043, 7.101, 6.573], [3.935, 1.78, 10.416], [4.951, 3.144, 5.834], [3.866, 0.668, 8.988], [1.1, 3.578, 8.85], [8.564, 9.489, 8.939], [5.426, 1.963, 6.851], [9.813, 0.456, 10.84], [6.308, 5.11, 20.444], [9.339, 2.092, 8.578], [1.422, 2.11, 6.743], [8.844, 5.83, 5.976], [1.598, 0.598, 7.324], [2.811, 7.412, 14.465], [4.151, -0.313, 11.98], [7.979, 9.036, 11.525], [9.036, 8.365, 6.635], [1.161, 4.539, 12.527], [6.899, 2.22, 7.416], [8.018, 4.292, 13.302], [2.257, 0.732, 8.802], [6.155, 5.384, 11.427], [9.05, 9.596, 10.493], [7.51, 6.721, 8.07], [4.508, 1.939, 8.204], [8.569, 0.456, 6.682], [1.117, 6.288, 10.614], [0.405, 7.475, 11.481], [5.689, 4.797, 7.597], [1.672, 8.334, 12.194], [2.621, 10.382, 6.288], [6.006, 6.187, 8.369], [9.541, 4.578, 6.692], [8.461, 1.982, 7.197], [5.401, 3.932, 11.366], [5.943, 5.986, 9.947], [10.464, 8.63, 10.433], [9.264, 9.726, 7.471], [3.984, 3.177, 11.196], [2.103, 5.299, 11.431], [1.624, 3.633, 7.297], [2.785, 0.375, 12.61], [2.507, 1.85, 13.432], [5.227, 0.574, 6.036], [5.944, 6.546, 12.475], [0.638, 4.596, 6.433], [3.534, 2.907, 12.753], [5.017, 7.252, 7.648], [8.045, 8.806, 14.968], [3.028, 7.665, 12.899], [9.304, 4.631, 8.325], [4.519, 5.859, 5.499], [5.155, 7.275, 6.022], [0.322, 10.137, 7.516], [6.877, 3.142, 13.676], [5.434, 0.506, 12.534], [6.736, 7.377, 5.638], [7.709, 4.91, 11.826], [4.384, 8.617, 5.601], [4.37, 9.854, 8.147], [9.817, 7.024, 12.52], [9.953, 3.453, 10.794], [10.637, 3.31, 12.252], [8.979, 3.137, 6.175], [3.196, 6.223, 12.195], [10.008, 3.449, 9.21], [2.923, 4.239, 10.56], [9.41, 3.442, 13.29], [4.121, 3.017, 23.782], [2.474, 6.772, 21.139], [9.364, 1.606, 23.297], [4.123, 1.645, 25.257], [2.374, 4.135, 23.48], [0.494, 9.635, 17.924], [0.622, 3.02, 23.778], [0.832, 5.498, 21.389], [5.643, 1.104, 21.06], [4.043, 5.464, 21.577], [5.87, 1.606, 23.296], [4.119, 6.904, 25.228], [9.244, 5.135, 20.1], [7.592, 0.102, 21.48], [4.15, 2.375, 17.226], [2.376, 9.391, 23.468], [5.638, 6.879, 21.175], [9.459, 6.913, 17.22], [7.622, 4.465, 25.301], [9.427, 8.042, 19.517], [4.118, 4.462, 25.302], [0.625, 8.275, 23.748], [5.87, 5.613, 24.866], [9.37, 4.132, 23.486], [9.237, 0.739, 16.418], [4.128, 9.701, 25.286], [9.374, 0.35, 24.874], [7.579, 9.327, 19.839], [5.87, 4.133, 23.49], [0.624, 4.465, 25.295], [7.624, 8.271, 23.753], [4.364, 4.081, 20.15], [0.621, 6.905, 25.22], [5.867, 6.86, 23.274], [6.002, 10.371, 19.514], [9.652, 6.81, 21.206], [5.879, 9.389, 23.471], [2.374, 6.864, 23.27], [4.061, 8.039, 21.673], [1.492, 1.53, 19.358], [7.619, 1.647, 25.258], [0.626, 9.702, 25.286], [0.624, 1.646, 25.248], [9.299, 1.23, 21.264], [4.126, 8.272, 23.75], [7.619, 6.905, 25.229], [7.655, 3.78, 19.738], [4.039, 2.698, 21.545], [3.967, 7.314, 16.794], [0.646, 2.761, 21.646], [9.366, 6.861, 23.271], [7.628, 9.702, 25.292], [0.734, 7.954, 21.64], [5.049, 4.912, 18.085], [7.612, 9.425, 17.54], [2.373, 5.613, 24.859], [1.364, 7.095, 19.204], [7.619, 3.018, 23.783], [0.485, 0.171, 21.546], [10.436, 1.127, 18.29], [9.371, 5.612, 24.861], [6.575, 6.654, 16.784], [6.347, 7.574, 19.245], [5.877, 0.35, 24.875], [2.378, 1.608, 23.295], [0.595, 3.97, 20.118], [9.374, 9.39, 23.469], [2.377, 0.351, 24.872], [7.616, 7.813, 21.497], [2.178, 1.096, 21.257], [8.209, 5.599, 16.471], [7.858, 2.818, 21.564], [0.8, 3.005, 17.318], [1.302, 7.546, 16.565], [7.956, 5.459, 14.412], [8.122, 0.616, 13.81], [4.223, 8.732, 12.685], [7.792, 7.545, 13.074], [3.789, -0.528, 10.418], [7.927, 4.193, 17.712], [7.641, 1.777, 11.33], [3.386, 1.226, 14.756], [7.832, 10.21, 16.032], [1.067, 1.949, 12.399], [10.214, 4.774, 15.611], [9.522, 2.597, 19.48], [3.901, 0.185, 21.167], [4.35, 0.97, 16.303], [6.993, 1.483, 12.839], [1.583, 2.787, 14.6], [2.467, 5.248, 16.069], [1.183, 3.947, 15.902], [6.19, 0.625, 15.833], [2.459, 4.304, 19.54], [9.106, 0.171, 19.407], [5.179, 6.64, 18.046], [5.894, 2.648, 19.685], [10.718, 7.896, 18.146], [3.597, 10.209, 17.123], [1.348, 0.023, 10.91], [4.0, 6.794, 19.472]]}, "notes_on_the_results": {"known_limit": "Where our DFT code holds a lanthanide's 4f shell in the core, it uses pslibrary's PAW files with an added f projector. That projector was set by agreement with VASP, so a repeat in VASP isn't wholly independent. "}, "run_times": ["melt and quench of 2 cells with the learned potential PET-MAD, 64 runs (173 atoms): 3,286 to 8,444 s each on 4 vCPUs (AMD EPYC, Intel Xeon).", "r²SCAN relaxation in our DFT code, 126 runs (173 atoms): 131 to 970 s each on 16 vCPUs (AMD EPYC, Intel Xeon).", "HSE06 single point in our DFT code, 4 runs (173 atoms): 811 to 1,374 s each on 16 vCPUs (AMD EPYC, Intel Xeon)."]}